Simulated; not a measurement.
{"formula": "LaSbSe", "space_group": "Imm2", "property": "optical response and colour of a metal", "method": {"name": "r²SCAN+rVV10", "program": "dft", "known_error": "In our tests on 21 metals, its reflectance near 633 nm missed the measured one by 4 percentage points in the median, but by 19 to 28 in copper, TiN and AuAl₂, and in an earlier test by 38 in VN."}, "notes": ["The spectrum is that of independent particles, without local fields or spin–orbit coupling. The free electrons' damping isn't calculated, but taken as 0.1 eV. The transitions between bands are smeared by 0.1 eV, and their lifetimes, which would smooth peaks and dips, are left out.", "A reflectance is a flat surface's at normal incidence, and the colour is that of its mirror reflection in daylight. They and ε are means over polarisations. The film is free-standing and has that mean ε, and the sunlight is AM1.5G. The sphere is far smaller than the wavelength, and a value for a range is a mean over photon energy. The dip is the lowest clear local minimum from 390 to 750 nm, and its place is only rough.", "r²SCAN+rVV10 misplaces the f levels of La, so the transitions from or to them are unreliable.", "The lowest plasmon is taken as the first energy at which ε₁ rises through zero with an ε₂ under 2, or under 5 if that zero is sharp. The strongest peak of energy loss can lie far higher. Over 8 eV ε₁ often grazes zero, so the plasmon can be many eV wide, and another zero could have counted. Its energy hasn't been tested against measurement."], "caution": "The crystal's structure or ground state is in some doubt; see the notes after the results.", "values": {"unscreened_plasma_energy_of_free_electrons_eV": 1.91, "least_unscreened_plasma_energy_over_polarisations_eV": 0.16, "polarisation_of_plasmon_and_onset": "along a", "lowest_plasmon_eV": 14.16, "interband_onset_eV": null, "reflectance_percent": {"450 nm": 30, "550 nm": 33, "633 nm": 36, "650 nm": 40}, "permittivity_at_633_nm": {"ε1": 2.7, "ε2": 3.9}, "dip_in_reflectance": {"wavelength_nm": 470, "reflectance_percent": 27}, "interband_ε2": {"0.5 eV": 90, "0.75 eV": 11, "1 eV": 8.7, "1.25 eV": 12, "1.5 eV": 6.2, "2 eV": 3.8, "3 eV": 7.9, "5 eV": 8.7}, "colour_CIELAB": {"L*": 63, "a*": -2, "b*": 2, "C*": 3}, "sunlight_absorbed_by_an_opaque_piece_percent": 50, "daylight_through_a_10_nm_film_percent": 58, "width_of_hyperbolic_range_eV": 1.37, "absorption_of_a_small_sphere_in_water_um2_per_um3": {"400 to 700 nm": 19, "700 to 1350 nm": 7.0}, "mean_interband_ε2_from_800_to_2500_nm": 15}, "structure": {"cell": {"a": 4.252, "b": 18.529, "c": 4.256}, "sites": [["La", "4d", 0, 0.149, 0], ["Sb", "2a", 0, 0, 0.498], ["Sb", "2b", 0, 0.5, 0.5138], ["Se", "4d", 0, 0.3142, 0.0005]], "relaxed_in": "r²SCAN+rVV10", "starting_structure": "a calculated one from the Alexandria database"}, "ground_state": {"method": "r²SCAN+rVV10", "program": "dft", "energy_above_hull_meV_per_atom": 20, "magnetic_order": "none"}, "notes_on_the_results": {"notes": ["The free electrons' plasma energy is 1.91 eV (2.5 along a, 0.2 along b and 2.2 along c). The plasmon is given for light polarised along a, where the crystal conducts best. That polarisation's ε₁ first rises through zero at 2.03 eV, but with an ε₂ of 4.3 that is too damped to count as a plasmon. With such a loss a zero counts only if its width is under a fifth of its energy, and this one's width is 0.47 eV. The lowest zero that is sharp, or has little loss, is the plasmon at 14.16 eV.", "Up to 8 eV, the mean ε₂ of the transitions between bands has local peaks of 12 at 1.2 eV and 12 at 4.1 eV. For light polarised along a, the ε₂ of the transitions between bands is already over 1 at 0.3 eV, the lowest energy that is looked at, so no onset is given. A clear window, in which it stays under 1 just above the plasmon, is looked for only where the plasmon lies under 5 eV.", "At 633 nm, by axis, ε is −1.3 + 4.2i along a, 11 + 2.8i along b and −1.7 + 4.7i along c. Depending on the polarisation, it reflects 37% along a, 30% along b and 40% along c, a contrast of 10 points.", "Between 0.5 and 5 eV, a small sphere of it in water absorbs with its most prominent peak at 1.87 eV, where its cross-section for each volume is 30 μm² per μm³ and ε is −2.9 + 4.2i for the polarisation that absorbs most. By 5 eV that cross-section has risen further, to 48. The sphere's plasmon needs ε₁ near −3.5 and a small ε₂.", "From 0.43 eV to 1.80 eV the crystal is hyperbolic: ε₁ is negative for one polarisation and positive for another, and in both larger in size than ε₂. The loss matters least at 0.80 eV, where ε is −57 + 12i along a, 14 + 0.51i along b and −60 + 16i along c. Its lower end is set by the negative ε₁, and just beyond it ε is −225 + 245i along a. Its upper end is set by the negative ε₁, and just beyond it ε is −4.1 + 4.2i along a.", "The remaining notes are on the crystal's structure and ground state.", "The crystal lies 20 meV per atom above another structure of this formula, one built by analogy with a form of CeSbSe, in space group P4/nmm.", "The ground state's bands, in r²SCAN+rVV10, touch or overlap only slightly, and that functional can close a real gap."]}, "run_times": {"this_property": ["r²SCAN+rVV10 single point with independent-particle optics (6 atoms, 200 k-points, 113 bands, k·p interpolation between the k-points): 79 s on 4 vCPUs (AMD EPYC)."]}}